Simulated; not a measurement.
{"formula": "MnSnTe4", "space_group": "P2/m", "property": "magnetocrystalline anisotropy and orbital moments", "method": {"name": "r²SCAN with spin–orbit coupling, in the projected form, by second variation, summed by tetrahedra", "program": "dft", "known_error": "On 20 ferromagnetic metals in our tests, given their measured structures and orders, it had the measured easy direction for 16 and the anisotropy constant within a factor of two for 10, but another order can reverse its sign. r²SCAN has no unique form for spins that can tilt. On 60 random magnets with small cells, in the DFT code but with smearing, older PAW data and coarser k-meshes, the spin–orbit part in its multicollinear form, which we trust less, differed from the projected form's by a median of 21%, and had the other sign for 6. In the projected form, second variation came within 10% of self-consistent runs for 56 of the 58 of those that had both."}, "notes": ["The anisotropy is for 0 K, and includes the dipolar energy. We haven't tested the orbital moments against measurements.", "An element's sites are numbered as they come in the structure.", "The remaining notes are on the crystal's structure and ground state.", "r²SCAN+rVV10 can give a metal moments that are too large, or that the real one lacks, and can choose the wrong order."], "values": {"anisotropy_constant_MJ_per_m3": 1.7, "anisotropy_energy_meV_per_magnetic_atom": 1.9, "easy_axis": "[1 0 −0.01]", "hard_axis": "[0.36 0 1]", "direction_is_clear_of_the_k_point_error": true, "spin_magnetisation_T": 0.2, "orbital_moments_μB": {"spins along [1 0 −0.01]": {"Mn": 0.053, "Te1": 0.01, "Te2": 0.036}, "spins along b": {"Mn": 0.06, "Te1": 0.021, "Te2": 0.034}}}, "structure": {"cell": {"a": 6.679, "b": 3.988, "c": 7.056, "beta": 109.55}, "sites": [["Mn", "1a", 0, 0, 0], ["Sn", "1f", 0, 0.5, 0.5], ["Te", "2m", 0.264, 0, 0.7768], ["Te", "2n", 0.2513, 0.5, 0.2275]], "relaxed_in": "r²SCAN+rVV10", "starting_structure": "a calculated one from the Alexandria database"}, "ground_state": {"method": "r²SCAN+rVV10", "program": "dft", "energy_above_hull_meV_per_atom": 55, "magnetic_order": "ferromagnetic"}, "notes_on_the_results": {"notes": ["Spin–orbit coupling is added to the collinear state by second variation. In r²SCAN the spin moments within atomic spheres are Mn 3.66, Te1 −0.08, Te2 −0.17 μB.", "The easiest direction is [1 0 −0.01]. Spins along b cost 1.87 meV per magnetic atom more, and along [0.36 0 1], the hardest, 2.72. The barrier between the first two is K = 1.70 MJ/m³, to within about 0.14 from the k-points and how they are summed.", "In meV per magnetic atom, the energy along b less that along [1 0 −0.01] is made of +1.87 from spin–orbit coupling in second variation with smearing, +0.03 from removing the smearing and −0.02 from the dipolar fields between the atoms (without a sample's shape). Half the change in each element's spin–orbit energy is Mn +0.33, Sn +0.07, Te +1.33. That splits what two elements cause together equally between them, and would add up to the first part if second order were exact.", "Orbital moments are means over a site's atoms, projected on orthogonalised (Löwdin) atomic orbitals, in second variation, and positive where parallel to the atom's spin.", "The anisotropy field 2|K|/M would be 21.6 T and the hardness 7.40, but no field, magnetic hardness or energy product is given as a value where μ₀M is under 0.2 T.", "The dipolar part is summed over the spin density of the run without spin–orbit coupling. It leaves out each atom's field on itself, taking an atom to be all the points that lie nearest to it.", "In its projected form, r²SCAN sees the spin density only along the direction that is being tested, so a tilt of the spins away from that direction has no exchange field.", "The finest k-mesh has 6,804 points. The directions' energies are summed on it by tetrahedra, which have no smearing but converge more slowly with the k-mesh. The density, the spin and orbital moments and the elements' shares have a Gaussian smearing of 0.1 eV. The PAW data and the cutoff, of 528 eV, are the defaults of the DFT code."]}, "run_times": {"this_property": ["r²SCAN single point (6 atoms, 252 k-points, spin-polarised): 53 s on 4 vCPUs (Intel Xeon).", "NumPy and SciPy, dipolar sum over the spin density: 7 s on 4 vCPUs (Intel Xeon).", "r²SCAN single point with force-theorem magnetic anisotropy, continued from the converged state, 2 runs (6 atoms, 252 k-points, spin-polarised): 6.8 min (2,016-point k-mesh for the non-self-consistent bands) and 17 min (6,804-point k-mesh for the non-self-consistent bands) on 4 vCPUs (Intel Xeon).", "Together these used 1.7 vCPU-hours."]}}